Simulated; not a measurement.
{"formula": "Rb2Ba6Sb5HO", "space_group": "I4/mcm", "property": "lattice thermal conductivity", "of": {"temperature_K": 300}, "method": {"name": "the phonons' Boltzmann equation with three-phonon, four-phonon and isotope scattering, and wave-like tunnelling between branches, on forces from r²SCAN+rVV10", "program": "The DFT code, phono3py 4.13 and FourPhonon 1.3, with our own scripts for the force constants", "known_error": "In our test of r²SCAN near 300 K on 44 crystals that are bonded in three dimensions, it lay typically 13% above single crystals' measured values and 50% above polycrystals', and one in ten was off by a factor of 2. None of those was a metal or a magnet, or held hydrogen."}, "notes": ["The crystal is taken as perfectly ordered, and any mixing of its elements on one kind of site, as in a solid solution, would usually lower the conductivity, and greatly if their masses differ widely.", "The conductivity is a mean over directions, for the perfect lattice as it is at 0 K, whether or not that survives to this temperature.", "The force constants were fitted to the forces in 48 randomly displaced supercells, with Born charges found by perturbation theory with r²SCAN.", "The strongest bonds set the cubic forces' share, which says little of a loosely held atom.", "The carriers' medians are weighted by the heat that each mode carries, and that of the free path needn't be the product of the other two. These medians follow whichever modes still carry the heat, so more scattering can raise them.", "Branches are counted from the lowest at each wavevector.", "The phonons' mesh has 150 wavevectors, and a listed mode's share of the heat is that of all its equivalent wavevectors together. The modes nearest Γ also stand for the longer waves that the mesh misses, so their shares, and those of the lowest frequencies, depend on the mesh.", "Tunnelling between branches is in the conductivity, and is left out of the shares of the heat and of the medians.", "Hydrogen's zero-point motion is large, and its effect on the force constants is left out. In our test, r²SCAN gave LiH 1.5 times its measured conductivity, and NaH 3 times a pressed pellet's.", "An element's sites are numbered in the order in which the structure lists them.", "Wavevectors q are in the reciprocal axes of the conventional cell.", "The values leave out spin–orbit coupling.", "The remaining notes are on the crystal's structure and ground state.", "Without spin–orbit coupling, a narrow gap in r²SCAN+rVV10 of a compound of Sb, Te, Hg or Tl can be too wide as well as too narrow."], "caution": "Some of these results are doubtful; see the notes after them.", "structure": {"cell": {"a": 8.822, "c": 28.066}, "sites": [["Rb", "8h", 0.1677, 0.6677, 0], ["Ba", "8f", 0, 0, 0.0932], ["Ba", "16l", 0.1586, 0.6586, 0.194], ["Sb", "4a", 0, 0, 0.25], ["Sb", "16l", 0.116, 0.616, 0.3974], ["O", "4b", 0, 0.5, 0.25], ["H", "4c", 0, 0, 0]], "relaxed_in": "r²SCAN+rVV10", "starting_structure": "a calculated one from the Materials Project"}, "values": {"conductivity_W_per_m_K": 0.9, "conductivity_by_axis_W_per_m_K": {"a": 1.0, "b": 1.0, "c": 0.69}, "isotopically_pure_conductivity_W_per_m_K": 0.9, "conductivity_in_100_nm_grains_W_per_m_K": 0.72, "conductivity_by_axis_within_one_100_nm_grain_W_per_m_K": {"a": 0.82, "b": 0.82, "c": 0.53}, "frequency_below_which_heat_is_carried_in_100_nm_grains_cm-1": {"50%": 33, "90%": 83}, "percent_of_heat_by_the_lowest_three_branches_in_100_nm_grains": 46, "lattice_thermal_diffusivity_mm2_per_s": 0.83, "isochoric_heat_capacity_MJ_per_m3_K": 1.08, "heat_carriers": {"median_free_path_nm": 20, "median_speed_km_per_s": 1.7, "median_lifetime_ps": 10, "percent_of_heat_capacity_that_carries_half_the_heat": 0.97}, "frequency_below_which_heat_is_carried_cm-1": {"50%": 30, "90%": 77}, "percent_of_heat_by_frequency_cm-1": {"0 to 20": 25, "20 to 40": 44, "40 to 60": 16, "60 to 80": 6, "80 to 100": 4, "100 to 120": 1, "over 120": 4}, "percent_of_heat_by_branch": {"1": 18, "2": 18, "3": 18, "4": 5, "5": 6, "6": 4, "7 to 90": 31}, "modes_that_carry_the_most_heat": [{"branch": 3, "at": "q = (1/5, 0, 0)", "equivalent_wavevectors": 4, "frequency_cm-1": 25, "speed_km_per_s": 3.2, "lifetime_ps": 18, "percent_of_heat": 5.4}, {"branch": 1, "at": "q = (1/5, 0, 1/3)", "equivalent_wavevectors": 8, "frequency_cm-1": 15, "speed_km_per_s": 1.7, "lifetime_ps": 28, "percent_of_heat": 4.1}, {"branch": 3, "at": "q = (1/5, 0, 1/3)", "equivalent_wavevectors": 8, "frequency_cm-1": 27, "speed_km_per_s": 2.5, "lifetime_ps": 13, "percent_of_heat": 3.9}, {"branch": 2, "at": "q = (1/5, 0, 1/3)", "equivalent_wavevectors": 8, "frequency_cm-1": 15, "speed_km_per_s": 1.7, "lifetime_ps": 27, "percent_of_heat": 3.8}, {"branch": 3, "at": "q = (0, 0, 1/3)", "equivalent_wavevectors": 2, "frequency_cm-1": 11, "speed_km_per_s": 2.8, "lifetime_ps": 82, "percent_of_heat": 3.8}, {"branch": 1, "at": "q = (1/5, 0, 0)", "equivalent_wavevectors": 4, "frequency_cm-1": 13, "speed_km_per_s": 1.7, "lifetime_ps": 34, "percent_of_heat": 2.9}, {"branch": 2, "at": "q = (1/5, 0, 0)", "equivalent_wavevectors": 4, "frequency_cm-1": 15, "speed_km_per_s": 1.9, "lifetime_ps": 25, "percent_of_heat": 2.6}, {"branch": 5, "at": "q = (1/5, 1/5, 1/3)", "equivalent_wavevectors": 8, "frequency_cm-1": 36, "speed_km_per_s": 2.5, "lifetime_ps": 9.9, "percent_of_heat": 2.5}], "heat_capacity_weighted_anharmonic_linewidth_percent_of_frequency": 2.7, "that_linewidth_without_four_phonon_scattering_percent": 1.6, "cubic_forces_at_classical_thermal_displacements_percent_of_harmonic": 22, "four_phonon_percent_of_heat_carrying_phonons_scattering": 11, "tunnelling_percent_of_conductivity": 14}, "ground_state": {"method": "r²SCAN+rVV10", "program": "dft", "energy_above_hull_meV_per_atom": 16, "magnetic_order": "none"}, "notes_on_the_results": {"notes": ["The conductivity would be 17% higher without four-phonon scattering, and unchanged in the relaxation-time approximation.", "Our own correction for the longest sound waves, which phono3py's mesh samples poorly, gives 11% of the conductivity.", "The grains' walls are taken to scatter every phonon. The conductivity in grains includes 0.13 W/(m K) of tunnelling, which was calculated again with the walls' scattering added to the modes' widths. The values by axis within one grain include tunnelling.", "Tunnelling isn't calculated again for the mean values without four-phonon scattering and with one isotope of each element, but is held at 0.12 W/(m K).", "By the fitted force constants, the lowest optical mode at Γ is 34 cm⁻¹, with 49% of its kinetic energy on Ba (34% on Ba1 and 15% on Ba2), 33% on Sb (32% on Sb1) and 18% on Rb; and the lowest mode of the waves that double the cell, at the zone-boundary point q = (0, 0, 1), is 19 cm⁻¹, moving the atoms mostly perpendicular to c, with 61% of its kinetic energy on Ba (48% on Ba2 and 13% on Ba1) and 37% on Sb (26% on Sb2 and 11% on Sb1). Under 40 cm⁻¹ the fit can be off by tens of cm⁻¹, and can hide a weak instability. A mode can be low because its atoms are heavy, so these shares needn't show which atom is held most loosely.", "The widths and the four-phonon share may be too high, and the conductivity too low, since the crystal has stiff bonds, with phonons up to 988 cm⁻¹, and where such bonds swing, as in a molecular ion, this method can overstate four-phonon scattering.", "A separate calculation of its harmonic spectrum, by frozen waves, found no imaginary mode at its own wavevectors."]}, "run_times": {"this_property": ["Drawing of randomly displaced supercells: 2 s on 4 vCPUs (AMD EPYC).", "r²SCAN+rVV10 single point, 52 runs: from 22 s (120 atoms, 2 k-points) to 8.2 min (150 atoms, 2×2×2 k-mesh) on 16 vCPUs, summing to 70 min.", "r²SCAN DFPT permittivity and Born charges with their ground state (30 atoms, 32 k-points, further k-points of its own for the field's response): 2.9 min on 16 vCPUs (Intel Xeon).", "phono3py and FourPhonon, phonon Boltzmann transport with three-phonon scattering and randomly sampled four-phonon processes, after a fit of force constants to given forces (30 atoms, 150 three-phonon q-points): 3.1 min on 16 vCPUs (Intel Xeon).", "Together these used 20 vCPU-hours."]}}